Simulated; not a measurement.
{"formula": "Cu2In2TeS3", "space_group": "C2", "property": "dielectric response", "method": {"name": "r²SCAN perturbation theory, at 0 K", "program": "dft"}, "notes": ["In our tests on crystals that have gaps under 1.5 eV and no Pb or Bi, the electronic permittivity was up to 40% off.", "Our six compounds of Cu had electronic permittivities 15 to 38% too high.", "The indices and the reflectance, at normal incidence, hold well below the gap and above the vibrations, and the polarisability is by Clausius and Mossotti's relation. A single permittivity is a mean over directions, and the single index and the reflectance follow from the mean electronic permittivity. The principal indices are listed lowest first, and the birefringence is their spread.", "Tensors have x along a and y in the plane of a and b, and a Born tensor is that of the atom at its site's listed position, with a row for each direction of the field. An element's sites are numbered in the structure's order.", "The listed frequencies are harmonic, at Γ and transverse, with each degenerate set given once. Stability away from Γ wasn't calculated.", "The static permittivity is for a cell that keeps its shape, so it leaves out any part from a piezoelectric strain.", "The remaining notes are on the crystal's structure and ground state.", "The ground state's two gaps alone don't show whether spin–orbit coupling has inverted the bands.", "r²SCAN puts Cu's and Ag's filled d levels too high, so such a compound's gap is typically 0.6 to 1.1 eV too narrow, and can close."], "caution": "Some of these results are doubtful; see the notes after them.", "structure": {"cell": {"a": 12.778, "b": 5.715, "c": 5.678, "beta": 116.22}, "sites": [["Cu", "4c", 0.1382, 0, 0.415], ["In", "4c", 0.1297, 0.4597, 0.8648], ["Te", "2a", 0, 0.7695, 0], ["S", "2b", 0, 0.1974, 0.5], ["S", "4c", 0.2498, 0.7282, 0.7255]], "relaxed_in": "r²SCAN", "starting_structure": "a calculated one from the Open Quantum Materials Database"}, "values": {"static_permittivity": 13.2, "electronic_permittivity": 10.1, "ionic_permittivity": 3.06, "refractive_index": 3.18, "principal_refractive_indices": [3.159, 3.195, 3.198], "birefringence": 0.04, "reflectance_below_the_gap": 0.272, "electronic_polarisability_Å3_per_formula_unit": 33.4, "static_permittivity_tensor": [[13.5, 0, 0.3], [0, 13.1, 0], [0.3, 0, 13.0]], "electronic_permittivity_tensor": [[9.99, 0, 0.05], [0, 10.2, 0], [0.05, 0, 10.2]], "born_charges_e": [{"site": "Cu", "mean": 0.91, "tensor": [[0.95, -0.02, 0.09], [0.04, 0.89, -0.15], [-0.07, 0.2, 0.89]]}, {"site": "In", "mean": 2.93, "tensor": [[2.98, -0.13, 0.05], [0.1, 2.94, -0.24], [0.1, 0.21, 2.86]]}, {"site": "Te", "mean": -1.34, "tensor": [[-1.94, 0, 0.23], [0, -1.11, 0], [0.36, 0, -0.97]]}, {"site": "S1", "mean": -2.19, "tensor": [[-1.59, 0, -0.44], [0, -1.94, 0], [-0.6, 0, -3.04]]}, {"site": "S2", "mean": -2.07, "tensor": [[-2.16, -0.71, -0.03], [-0.59, -2.31, -0.44], [0.08, -0.28, -1.75]]}], "infrared_active_frequencies_cm-1": [65, 66, 73, 77, 84, 88, 127, 136, 150, 151, 174, 178, 239, 242, 258, 275, 277, 288, 294, 300, 302], "permittivity_that_each_adds": [0.01, 0.0, 0.06, 0.09, 0.0, 0.0, 0.01, 0.01, 0.0, 0.17, 0.44, 0.15, 0.42, 0.48, 0.27, 0.07, 0.21, 0.23, 0.11, 0.02, 0.31], "other_optical_frequencies_cm-1": [], "highest_polar_longitudinal_frequency_cm-1": 322}, "ground_state": {"method": "r²SCAN", "program": "dft", "energy_above_hull_meV_per_atom": 29, "magnetic_order": "none"}, "notes_on_the_results": {"notes": ["The k-mesh may be coarse for the vibrations. It wasn't refined further, since a small error in their forces would change the static permittivity by under 4%.", "The least direct gap is only 0.34 eV in r²SCAN, whose gaps are usually too narrow, so the electronic permittivity and the figures that follow from it may be too large. In our tests r²SCAN's ε∞ was 7% above measurement in GaAs, but 29% in Cu₂O, whose band edge has d states.", "Of the 3.06 that the ions add to the mean permittivity, 0.48 comes from the vibration at 242 cm⁻¹ (kinetic energy 81% S and 14% Cu), 0.44 from that at 174 cm⁻¹ (54% Te and 43% In) and 0.42 from that at 239 cm⁻¹ (77% S and 16% Cu). The lowest vibration that adds 0.1 or more is at 151 cm⁻¹ (52% Te and 47% Cu), and adds 0.17. The polar vibrations' mean frequency, weighted by what each adds and taken over inverse squares, is 199 cm⁻¹. That leaves out those under 77 cm⁻¹, which together add only 0.07.", "The lowest optical vibration's kinetic energy is 45% Cu, 29% In and 18% Te, and the highest one's 88% S and 11% In.", "Spin–orbit coupling may invert the bands, and these values, which leave it out, could then be far off."], "on_the_method": {"known_error": "In our tests against measurements, in r²SCAN, electronic permittivities over 5, in transition metals' compounds, were typically 16% too high (12 crystals), and static ones under 20 in those compounds were 13% off (10, mostly measured at room temperature)."}}, "run_times": {"this_property": ["r²SCAN DFPT Γ-point phonons, permittivity and Born charges with their ground state (8 atoms, 200 k-points, 9×9×9 k-mesh for the density and further k-points of its own for the field's response): 3.7 min on 16 vCPUs (AMD EPYC)."]}}